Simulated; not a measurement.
{"step": "Nb(CH3)3Cl2* → Nb(CH3)2Cl2* + CH3*", "covered_by": "Nb*, 26 in the cell, or 16.9 a nm²", "face": "NbSi₂(10-12)", "about": "Part of a network of reactions for the thermal atomic layer deposition of NbSi2 on itself. The slab was cut from the crystal at rev-vdW-DF2's lattice (a = 4.810, c = 6.607 Å), and is 7.6 Å thick, with its lowest 52% of atoms held and Si outermost. In rev-vdW-DF2 it had the lowest surface energy, by only 1 to 3%, of 24 endings of 6 low-index faces that aren't polar, each in its smallest cell, at chemical potentials midway between those of the film's equilibria with its two neighbouring solids. In rev-vdW-DF2's tests of this slab with Cl, CO and an adatom, a finer k-mesh than the energies' moved an energy of adsorption by up to 0.006 eV (0.5%), a wider cell (where the site was the same) by 0.01 eV (1.0%), and more held layers by 0.03 eV (2.5%), where the percentages are of those energies' mean size.", "method": "Plane-wave PAW DFT in our DFT code. rev-vdW-DF2 made the structures and vibrations, from starts that learned potentials proposed, and r²SCAN+rVV10, optB88-vdW and RPBE are single points on those structures. optB88-vdW is close kin to rev-vdW-DF2, so their agreement shows little. RPBE has no dispersion, so it binds large fragments too weakly, to the slab and to each other. A star marks what is adsorbed. Energies are electronic, with no zero-point energy unless they say so. PET-MAD ran with D3 dispersion. The slab is Nb27Si60, with its lowest 45 atoms held, in a cell of 1.53 nm² by 27.5 Å, with a dipole correction. Its k-mesh is 2×2 shifted for structures and 3×3 shifted for energies, which are extrapolated from a Gaussian smearing of 0.2 eV. Each energy had a search for lower electronic states. rev-vdW-DF2's also tested for a magnet, and the other methods have spin only where it found one. In a bond or a structure the slab's atoms are marked (s) and the layer's (l), and z is from the slab's highest atom under the layer alone. Atoms count as bonded within 1.22 times the sum of their covalent radii plus 0.1 Å, and hollows of different stacking aren't told apart. Wavenumbers are with the slab held still, so by the reduced mass the stretch of a bond to one of its atoms is too low, by up to about half where that atom is much the lighter. The layer is held still too, so the stretch of a heavy atom's bond to one of its light atoms can be several times too low. The layer serves as the surface. Its atoms stay near their places in the lowest arrangement found in which all touch the slab, and none of the slab's moves by over about 1.8 Å. Each energy is taken against that layer alone. Whatever the equation names is added to the whole layer. Whether such a layer would form, or last at a process's temperature, isn't tested here. Each reactant and product is at its lowest found, in a cell of its own with the whole layer.", "the_layer_alone_in_rev-vdW-DF2": {"copies_by_their_bonds": {"Nb to 1 Si": 9, "Nb to 1 Nb and 2 Si": 4, "Nb to 2 Nb and 5 Si": 3, "Nb to 1 Nb and 3 Si": 3, "Nb to 3 Nb and 4 Si": 3, "Nb to 2 Nb and 3 Si": 2, "Nb to 1 Nb and 1 Si": 1, "Nb to 2 Nb and 4 Si": 1}, "contacts_of_bonding_length_between_copies": {"Nb–Nb": 82}, "it_rebuilds_the_face": "It moves atoms of the slab by up to about 1.8 Å."}, "search": "The learned potential PET-MAD began 18 scans and 40 guesses with the bonds half made, and refined the lowest. DFT tried 3 of its lowest paths, and a lower one may exist. Moves between sites are taken to be faster than the step.", "known_errors": ["Against 15 barriers of small molecules on Ru, Rh, Ir and NiAl, derived from measurements (three are those of functionals that match molecular beams, one of them RPBE), the mean absolute error was 0.41 eV (46% of the mean size) in rev-vdW-DF2, 0.50 (55%) in r²SCAN+rVV10, 0.35 (39%) in optB88-vdW and 0.16 (18%) in RPBE. On average rev-vdW-DF2 put the 7 from the gas 0.56 eV (77%) too low, the 5 splittings on the surface 0.29 eV (31%) too low and the 3 recombinations 0.28 eV (22%) too high. In rev-vdW-DF2, 29 differences between them of over 0.2 eV (0.87 on average) were 58% off, and 86% had the right sign. So rev-vdW-DF2 missed our pass mark (0.2 eV and 25%, with differences under 50% off and 85% right in sign). RPBE met it. Trends between faces are barely tested. No measured case had a halogen, a precursor or a large ligand, or was on Mo or a silicide.", "In all 26 whole reactions that were checked against tabulated enthalpies (of metal halides, carbonyls and RuO₄), all four methods put the way from the gaseous precursor to the film too far uphill, by a mean 1.6 to 1.9 eV a molecule (47% to 57% of the mean size). Their spread doesn't show this error, and how it's shared among the steps is unknown.", "That check is of clean faces. Among spectators only two values were checked, water's binding among O on Ru and CO's barrier to burning among O on Rh (with 0.44 of a layer, against the measured 0.5), and the mean absolute error was 0.18 eV (20% of the mean size) in rev-vdW-DF2, 0.33 (37%) in r²SCAN+rVV10, 0.18 (21%) in optB88-vdW and 0.27 (30%) in RPBE. These are too few for a pass.", "A lower arrangement may exist. A fragment that is no step's reactant has seldom had such a start.", "Of 161 random states and tops on covered faces, a search twice as long from another seed found one lower by over 0.1 eV for 29 (18%), by 1.12 eV at most, and only a higher one for 25. It found one for 1 of the 2 that had none.", "In 14 random cases with no spin in the narrower cells, VASP's r²SCAN+rVV10 gave the saddles' heights over their two ends within 0.008 eV of this program's on average (1.0% of their mean size), and 0.04 eV at worst."], "outcome": "On the lowest proposed path DFT couldn't converge this step's saddle, so the barrier is only an estimate, which may be too high or too low. The top is no stationary point: DFT relaxed it with its reacting coordinates held where PET-MAD's path was highest, and with springs on any other bond within the adsorbate that was about to part. ", "in_rev-vdW-DF2": {"apart": {"Nb(CH3)3Cl2*": "Nb to 4 Nb; C to 1 Nb (×2); H to 1 Nb (×3); Cl to 1 Nb; Cl to 2 Nb", "CH3*": "C to 3 Nb; H to 1 Nb (×2)"}, "at_the_top": {"bonds_to_the_slab_Å": {"Nb1–Nb(l)": [2.74, 2.8, 3.02, 3.02, 3.09, 3.09], "C2–Nb(l)": [2.42, 2.47], "C10–Nb(l)": [2.44, 2.44], "H12–Nb(l)": [2.27], "H13–Nb(l)": [2.15], "Cl14–Nb(l)": [2.6, 2.6, 2.64], "Cl15–Nb(l)": [2.6, 2.66, 2.67]}, "own_bonds_Å": {"Nb1–C6": 2.24, "Nb1–C10": 2.35, "C10–H13": 1.14, "Nb1–Cl14": 2.96, "Nb1–Cl15": 2.7}, "bader_charge_e": -2.03, "bader_charges_e": {"Nb1": 1.05, "C2": -0.54, "C6": -0.43, "C10": -0.6, "Cl14": -0.68, "Cl15": -0.7}, "work_function_eV": {"the_layer_alone": 4.15, "with_it": 4.0}, "wavenumbers_cm-1": "243i 85 89 97 128 140 146 154 157 172 174 206 218 228 245 288 317 350 364 418 437 455 469 500 551 563 681 1120 1186 1230 1277 1293 1346 1374 1381 1410 2450 2644 2742 2794 2892 2898 2938 2964 2978", "structure_Å": "Nb1 0.00 0.00 2.95; C2 0.19 -2.75 3.92; H3 0.14 -2.08 4.80; H4 0.83 -3.60 4.27; H5 -0.83 -3.21 3.88; C6 -0.87 0.53 4.95; H7 -1.78 1.10 4.72; H8 -0.24 1.16 5.60; H9 -1.17 -0.36 5.54; C10 2.16 -0.14 3.85; H11 1.57 0.17 4.73; H12 2.70 -1.08 4.18; H13 3.00 0.64 3.83; Cl14 -2.75 -1.09 2.85; Cl15 0.87 2.56 2.92; Nb(l) -2.00 0.06 0.60; Nb(l) -0.75 -2.33 1.73; Nb(l) 2.66 0.98 1.73; Nb(l) 1.86 -1.98 2.28; Nb(l) 0.95 -0.22 0.09; Nb(l) -0.80 2.14 0.98; Nb(l) -3.76 -1.78 0.56; Nb(l) 1.34 3.39 0.42"}}, "notes": ["Where a top lies below the reactants or the products, the barrier is only the rise to the higher of those."], "doubts": ["Some of these results are doubtful; see the notes after them."], "notes_on_the_results": {"doubts": ["Nb(CH3)3Cl2* moves distant atoms of the slab or the layer by up to 1.4 Å, so its energy may include a change of the face itself.", "In rev-vdW-DF2 4 of 5 starts of Nb(CH3)3Cl2* didn't stay as they were. The lowest of those became Nb(CH3)2Cl2* + CH3*, 0.76 eV below the given state, which may be short-lived.", "On PET-MAD 69 of 112 starts of Nb(CH3)3Cl2* broke up, so it may split as it lands. Its state is only the lowest that stayed whole.", "CH3* moves distant atoms of the slab or the layer by up to 1.6 Å, so its energy may include a change of the face itself.", "In rev-vdW-DF2 2 of 5 starts of CH3* didn't stay as they were. The lowest of those moved an atom of the surface by 1.7 Å, 0.13 eV below the given state, which may be short-lived.", "The top moves an atom of the slab or the layer by 1.77 Å, so it doesn't simply lie on the face as that was cut.", "The layer itself may not last. In rev-vdW-DF2 a structure of it in which one of the slab's atoms left its site lay 1.15 eV lower, and was set aside."]}, "run_times": ["a search for a fragment's layers with the learned potential PET-MAD (117 atoms): 2,998 s on 16 vCPUs (AMD EPYC).", "anneals by molecular dynamics, and relaxations with a learned potential, and not DFT (113 atoms): 100 s on one shared H100.", "relaxations with a learned potential, and not DFT (113 atoms): 2 s on one shared H100.", "rev-vdW-DF2 relaxation of a slab in our DFT code, 5 runs (113 atoms): 235 to 386 s each on 16 vCPUs (AMD EPYC, Intel Xeon).", "rev-vdW-DF2 single point on a slab in our DFT code, with a search for lower electronic states, 6 runs (113 to 128 atoms): 81 to 1,297 s each on 16 vCPUs (AMD EPYC, Intel Xeon).", "a search for a fragment's poses with the learned potential PET-MAD (128 atoms): 2,600 s on 16 vCPUs (Intel Xeon).", "a search for a step's saddles with the learned potential PET-MAD, 2 runs (128 atoms): 1,856 to 3,034 s each on 16 vCPUs (AMD EPYC, Intel Xeon).", "rev-vdW-DF2 search for a saddle and its ends in our DFT code, with the learned potential PET-MAD choosing the steps (128 atoms): 5,253 s on 16 vCPUs (Intel Xeon).", "r²SCAN+rVV10 single point on a slab in our DFT code, with a search for lower electronic states, 3 runs (113 to 128 atoms): 267 to 358 s each on 16 vCPUs (AMD EPYC, Intel Xeon).", "optB88-vdW single point on a slab in our DFT code, with a search for lower electronic states, 3 runs (113 to 128 atoms): 87 to 182 s each on 16 vCPUs (AMD EPYC, Intel Xeon).", "RPBE single point on a slab in our DFT code, with a search for lower electronic states, 3 runs (113 to 128 atoms): 80 to 116 s each on 16 vCPUs (Intel Xeon).", "rev-vdW-DF2 force constants of an adsorbate by finite differences in our DFT code, 3 runs (128 atoms): 952 to 1,539 s each on 16 vCPUs (Intel Xeon)."]}